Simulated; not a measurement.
{"material": "amorphous SiO₂/largely crystalline HfO₂ with an oxide layer of 50% Be and 50% Tm", "family": "dipole layers between amorphous silica and largely crystalline hafnia", "design": {"dopant": "Be", "codopant": "Tm", "share": 50}, "added_cations_1e14_per_cm2": {"Be": 3.63, "Tm": 3.63}, "method": "Learned potentials made this structure. NEP89 quenched the two films, and PET-MAD relaxed them, and then, with every mass set to 25 u, melted the middle of the stack at 5000 K, held it at 3200 K for 4.5 ps, cooled it to 1400 K in 9 ps and then to 100 K, and relaxed it. r²SCAN in our DFT code at 500 eV (PAW, Γ point, dipole correction) then relaxed it for up to 12 steps, towards 0.12 eV/Å. Atoms tagged 0 stayed where the potentials put them, and those tagged 2 moved as one body. The undoped stacks' and crystalline oxides' values were calculated beforehand in our DFT code, with the same PAW files. A threshold shift is the vacuum step of a blank, which is the same stack with a layer of HfO₂, less this stack's. The learned potential is poor for open 4f shells, so it melted Lu in place of Tm, and only the DFT relaxation tells the two apart. There Tm is trivalent, with its 4f electrons held in the core, so their levels are left out of the gap.", "check_against_measurements": "This method missed its check: for six elements, differences between mean shifts were 0.32 V off, where 0.25 was allowed and predicting no change gives 0.44. That supports a large change's direction, and not its size. The other quantities are unchecked. No measured shift was compared for Be. No measured shift was compared for Tm.", "limits": "There is no silicon channel, gate metal or fixed charge, and the layer was put at the interface by hand. The potentials have no explicit long-range electrostatics. PET-MAD's energies favour large dipoles more than r²SCAN's do, so it probably exaggerates differences between layers. The slab's free faces can set its gap. The melt's height is fixed by an assumed volume for each oxide, which the added thickness mostly repeats.", "note": "This is one small glass. Its step scatters from glass to glass by 0.6 to 1.2 V, depending on the layer, so only the mean of many is a prediction. A state's shares are as our DFT code divides it among the atoms, and another division would give other shares.", "caution": "Some of these results are doubtful; see the notes after them.", "zero_of_the_shifts": "The blank only adds HfO₂ to HfO₂, which should shift nothing, yet its vacuum step lies 0.26 ± 0.05 V from that of the stack with no layer, for an unknown cause. So the zero of these shifts is unsure by about that much, and those from the blank were mostly more negative than the measured ones. This layer's mean shift is negative from the blank and positive from the stack with no layer, so the calculation doesn't show which way it moves a threshold.", "threshold_shift_of_all_cells_V": {"mean": -0.06, "standard_error": 0.083, "cells": 127, "mean_from_the_stack_with_no_layer": 0.203}, "r2SCAN": {"vacuum_step_hafnia_less_silica_eV": -2.7, "slab_gap_eV": 3.723, "highest_filled_state_shares": {"Si": 0.02, "O": 0.94, "Hf": 0.0, "Tm": 0.0, "Be": 0.03}, "lowest_empty_state_shares": {"Si": 0.0, "O": 0.4, "Hf": 0.59, "Tm": 0.01, "Be": 0.0}, "threshold_shift_V": 1.227, "largest_force_left_eV_per_angstrom": 0.331, "dopants": {"Be": {"effective_coordination_number": 2.64, "oxygen_bond_angstrom": 1.513, "share_of_its_oxygens_on_Si": 0.33, "share_of_its_oxygens_on_Hf": 0.56}, "Tm": {"effective_coordination_number": 5.59, "oxygen_bond_angstrom": 2.227, "share_of_its_oxygens_on_Si": 0.45, "share_of_its_oxygens_on_Hf": 0.73}}, "Si_O_Si_bridges": 41, "oxygens_on_one_Si": 14, "O_O_bonds": 0}, "structure_from_the_learned_potentials": {"cell_angstrom": [10.5, 10.5, 28.0], "elements": "Si Si O O O O O Si O O Si O O O Si O O O Si O O Si Si O O O O Si O O O O Si O Si O Si O Si O O O O O Si O Si Si Si O O Si Si O O O O O O Si O O O O O Si O Si Si O Si O O O O Hf O Hf Hf Hf O O O O O O Hf Hf Hf O O O Hf Hf Hf O O O O O Hf O O O O Hf Hf O O Hf O Hf O O O Hf Hf O O O Hf Hf O O Hf O Hf Hf O Hf O Hf O O O O O O O O O O O O O Tm O Be O Tm Tm Be O Be O O O O Be Tm O O", "tags": "000111010100000011001001000110110001111011011111100000000101101100010110222122122112112112122112112122221111222212121212121111222122111111112222111111111111111111", "positions_angstrom": [[7.484, 8.54, 6.081], [7.099, 0.85, 6.069], [1.597, 6.34, 5.738], [6.228, 0.692, 11.907], [5.594, 4.25, 11.999], [8.291, 9.45, 11.234], [4.735, 9.194, 8.747], [1.63, 7.931, 10.906], [6.748, 2.186, 5.203], [10.486, 0.498, 10.926], [2.865, 2.581, 6.206], [6.34, 3.605, 7.313], [8.898, 7.745, 6.127], [1.711, 3.65, 5.769], [1.023, 4.974, 6.38], [5.766, 0.5, 6.969], [3.625, 5.598, 12.802], [8.165, 4.635, 11.735], [5.43, 6.338, 5.844], [4.28, 2.982, 5.566], [7.0, 2.661, 10.41], [6.027, 9.98, 8.219], [9.657, 0.68, 7.899], [8.07, 1.632, 15.13], [5.428, 6.012, 7.459], [2.886, 7.628, 7.695], [1.308, 4.886, 7.982], [3.942, 4.254, 11.871], [1.787, 6.561, 10.043], [9.919, 5.189, 6.188], [6.659, 0.291, 9.437], [10.161, 5.26, 10.229], [6.574, 5.019, 8.096], [10.076, 2.051, 8.694], [5.82, 3.424, 5.772], [1.867, 2.058, 10.036], [6.033, 1.374, 10.454], [3.432, 3.106, 12.871], [9.792, 4.493, 11.639], [6.456, 7.503, 5.414], [4.522, 1.703, 9.931], [10.194, 2.968, 11.279], [7.07, 8.876, 7.629], [2.043, 7.834, 12.456], [6.841, 4.161, 10.978], [6.457, 5.042, 9.681], [9.601, 1.032, 15.342], [4.105, 1.26, 15.433], [9.643, 9.675, 10.479], [3.097, 2.569, 7.805], [2.08, 8.963, 5.609], [1.762, 10.338, 6.44], [2.645, 7.499, 6.09], [8.332, 1.097, 7.089], [2.472, 10.2, 7.883], [7.482, 9.965, 5.269], [10.321, 6.966, 8.139], [2.634, 8.932, 10.133], [4.007, 6.961, 5.401], [0.644, 5.901, 9.112], [2.812, 2.286, 15.434], [2.395, 1.121, 5.685], [9.444, 9.921, 8.879], [3.514, 4.039, 10.294], [0.201, 0.15, 6.769], [9.241, 6.435, 7.018], [7.943, 5.784, 7.709], [0.273, 1.92, 10.215], [3.154, 8.936, 8.617], [0.099, 8.402, 10.784], [3.25, 2.619, 9.454], [5.884, 4.93, 5.116], [5.463, 4.107, 20.867], [5.465, 7.608, 20.86], [7.991, 0.614, 21.061], [10.392, 7.669, 18.766], [7.988, 7.612, 21.058], [4.206, 0.608, 22.444], [7.721, 2.4, 17.247], [9.456, 4.11, 22.456], [2.736, 7.604, 21.051], [9.181, 4.476, 16.788], [5.028, 7.373, 14.666], [0.216, 0.62, 20.863], [10.203, 10.302, 14.495], [1.252, 7.466, 17.328], [4.208, 4.106, 22.45], [7.88, 5.862, 17.61], [3.039, 7.16, 14.011], [5.496, 2.36, 22.824], [6.341, 7.336, 17.156], [0.212, 4.108, 20.873], [9.457, 7.611, 22.445], [7.768, 9.31, 17.323], [10.432, 4.133, 18.737], [3.057, 2.354, 22.879], [1.275, 9.348, 19.185], [6.581, 2.424, 19.139], [0.248, 9.362, 22.807], [4.081, 9.377, 18.824], [1.625, 9.358, 21.34], [0.214, 7.606, 20.862], [2.74, 0.611, 21.054], [3.058, 9.356, 22.865], [9.263, 0.394, 16.88], [10.474, 0.57, 18.718], [5.209, 4.106, 18.736], [1.339, 5.752, 19.206], [8.307, 5.866, 22.878], [9.46, 0.612, 22.448], [5.467, 0.618, 20.865], [1.621, 2.358, 21.353], [3.853, 4.154, 17.103], [5.496, 9.359, 22.812], [1.257, 2.429, 19.214], [6.873, 5.86, 21.35], [2.539, 2.399, 17.558], [7.988, 4.111, 21.07], [6.634, 4.151, 17.206], [3.058, 5.861, 22.876], [5.118, 7.612, 18.828], [6.875, 9.362, 21.348], [9.263, 2.399, 18.56], [2.359, 5.643, 15.24], [5.221, 0.615, 18.759], [4.033, 2.355, 18.963], [4.205, 7.605, 22.44], [1.62, 5.855, 21.352], [8.309, 9.361, 22.876], [2.551, 5.844, 17.505], [0.247, 5.862, 22.824], [6.872, 2.362, 21.355], [4.034, 5.861, 18.978], [9.284, 5.828, 19.05], [6.594, 9.254, 19.087], [4.377, 10.491, 14.544], [6.587, 5.834, 19.225], [2.055, 8.74, 15.029], [6.668, 0.672, 17.347], [6.945, 9.238, 15.473], [8.309, 2.36, 22.884], [5.496, 5.859, 22.816], [0.248, 2.358, 22.827], [2.737, 4.107, 21.067], [6.443, 9.048, 13.054], [2.505, 9.29, 17.282], [9.273, 9.42, 18.885], [0.911, 9.494, 14.51], [0.027, 2.328, 15.323], [6.416, 0.511, 14.095], [0.224, 4.334, 15.115], [6.97, 9.704, 11.826], [1.287, 4.116, 17.198], [5.139, 7.429, 16.17], [3.859, 7.478, 17.014], [3.958, 0.755, 17.017], [10.374, 4.87, 13.098], [8.916, 7.574, 17.192], [6.239, 8.385, 14.337], [3.952, 3.976, 14.673], [5.346, 2.293, 15.145], [1.396, 0.679, 17.317]]}, "structure_after_r2SCAN": {"cell_angstrom": [10.5, 10.5, 28.0], "elements": "Si Si O O O O O Si O O Si O O O Si O O O Si O O Si Si O O O O Si O O O O Si O Si O Si O Si O O O O O Si O Si Si Si O O Si Si O O O O O O Si O O O O O Si O Si Si O Si O O O O Hf O Hf Hf Hf O O O O O O Hf Hf Hf O O O Hf Hf Hf O O O O O Hf O O O O Hf Hf O O Hf O Hf O O O Hf Hf O O O Hf Hf O O Hf O Hf Hf O Hf O Hf O O O O O O O O O O O O O Tm O Be O Tm Tm Be O Be O O O O Be Tm O O", "tags": "000111010100000011001001000110110001111011011111100000000101101100010110222122122112112112122112112122221111222212121212121111222122111111112222111111111111111111", "positions_angstrom": [[7.484, 8.54, 6.081], [7.099, 0.85, 6.069], [1.597, 6.34, 5.738], [6.01, 0.31, 11.769], [5.444, 4.593, 11.976], [8.155, 9.244, 11.152], [4.735, 9.194, 8.747], [1.567, 7.898, 10.823], [6.748, 2.186, 5.203], [10.243, 0.498, 10.958], [2.865, 2.581, 6.206], [6.34, 3.605, 7.313], [8.898, 7.745, 6.127], [1.711, 3.65, 5.769], [1.023, 4.974, 6.38], [5.766, 0.5, 6.969], [3.071, 5.057, 12.853], [8.073, 4.563, 11.734], [5.43, 6.338, 5.844], [4.28, 2.982, 5.566], [6.674, 2.599, 10.753], [6.027, 9.98, 8.219], [9.657, 0.68, 7.899], [7.433, 1.139, 14.929], [5.428, 6.012, 7.459], [2.886, 7.628, 7.695], [1.308, 4.886, 7.982], [3.913, 4.028, 11.871], [1.742, 6.518, 10.006], [9.919, 5.189, 6.188], [6.691, 0.364, 9.376], [10.07, 5.251, 10.177], [6.574, 5.019, 8.096], [10.076, 2.051, 8.694], [5.82, 3.424, 5.772], [1.808, 1.88, 10.041], [5.89, 1.237, 10.462], [3.859, 2.686, 12.764], [9.695, 4.481, 11.567], [6.456, 7.503, 5.414], [4.408, 1.488, 9.862], [10.2, 2.977, 11.264], [7.07, 8.876, 7.629], [1.929, 7.66, 12.362], [6.687, 4.177, 11.042], [6.463, 4.947, 9.664], [8.974, 0.524, 15.132], [3.476, 0.732, 15.26], [9.511, 9.624, 10.452], [3.097, 2.569, 7.805], [2.08, 8.963, 5.609], [1.762, 10.338, 6.44], [2.645, 7.499, 6.09], [8.332, 1.097, 7.089], [2.472, 10.2, 7.883], [7.482, 9.965, 5.269], [10.321, 6.966, 8.139], [2.607, 8.908, 10.127], [4.007, 6.961, 5.401], [0.601, 5.871, 9.084], [2.213, 1.789, 15.162], [2.395, 1.121, 5.685], [9.405, 9.912, 8.858], [3.469, 3.846, 10.307], [0.201, 0.15, 6.769], [9.241, 6.435, 7.018], [7.943, 5.784, 7.709], [0.206, 1.866, 10.225], [3.154, 8.936, 8.617], [0.054, 8.415, 10.752], [3.179, 2.466, 9.433], [5.884, 4.93, 5.116], [4.547, 3.541, 20.604], [4.55, 7.041, 20.598], [7.075, 0.048, 20.798], [9.574, 7.105, 18.51], [7.072, 7.046, 20.795], [3.291, 0.041, 22.182], [6.767, 1.85, 16.847], [8.541, 3.544, 22.194], [1.821, 7.038, 20.789], [8.465, 4.063, 16.515], [4.409, 6.986, 14.406], [-0.7, 0.054, 20.6], [9.583, 9.888, 14.168], [0.472, 6.901, 17.099], [3.292, 3.539, 22.187], [7.095, 5.331, 17.367], [2.429, 6.699, 13.942], [4.581, 1.793, 22.561], [5.61, 6.866, 16.924], [-0.704, 3.541, 20.61], [8.541, 7.044, 22.182], [6.999, 8.746, 17.08], [9.57, 3.566, 18.444], [2.141, 1.787, 22.616], [0.409, 8.794, 18.922], [5.686, 1.883, 18.861], [-0.668, 8.796, 22.544], [3.239, 8.799, 18.607], [0.709, 8.792, 21.077], [-0.701, 7.04, 20.6], [1.825, 0.044, 20.791], [2.142, 8.789, 22.602], [8.586, -0.294, 16.564], [9.617, 0.027, 18.427], [4.395, 3.558, 18.492], [0.456, 5.199, 18.955], [7.391, 5.299, 22.615], [8.544, 0.045, 22.185], [4.552, 0.051, 20.602], [0.705, 1.791, 21.09], [3.081, 3.61, 16.919], [4.58, 8.792, 22.549], [0.369, 1.871, 18.941], [5.957, 5.294, 21.087], [1.713, 1.831, 17.286], [7.072, 3.544, 20.807], [5.835, 3.674, 16.938], [2.142, 5.294, 22.613], [4.306, 7.071, 18.564], [5.96, 8.796, 21.086], [8.382, 1.846, 18.135], [1.705, 5.089, 15.129], [4.391, 0.031, 18.507], [3.163, 1.759, 18.692], [3.29, 7.039, 22.177], [0.704, 5.288, 21.089], [7.394, 8.795, 22.613], [1.76, 5.308, 17.293], [-0.669, 5.296, 22.561], [5.957, 1.795, 21.092], [3.19, 5.348, 18.759], [8.414, 5.256, 18.846], [5.747, 8.691, 18.871], [3.743, 10.11, 14.192], [5.727, 5.283, 18.966], [1.32, 8.249, 14.871], [5.921, 0.064, 17.162], [6.26, 8.734, 15.213], [7.393, 1.794, 22.621], [4.58, 5.293, 22.554], [-0.667, 1.791, 22.564], [1.821, 3.54, 20.804], [6.054, 8.574, 12.752], [1.685, 8.742, 17.051], [8.423, 8.869, 18.666], [0.266, 9.043, 14.231], [-0.63, 1.848, 15.162], [5.802, 0.017, 13.871], [-0.412, 3.898, 14.95], [6.778, 9.347, 11.675], [0.53, 3.573, 16.982], [4.464, 7.026, 15.908], [3.127, 6.941, 16.689], [3.157, 0.095, 16.755], [10.241, 4.872, 13.036], [8.165, 7.017, 16.952], [5.676, 7.903, 14.0], [3.397, 3.521, 14.645], [4.801, 1.723, 15.345], [0.603, 0.136, 17.07]]}, "notes_on_the_results": {"known_limit": "Where our DFT code holds a lanthanide's 4f shell in the core, it uses pslibrary's PAW files with an added f projector. That projector was set by agreement with VASP, so a repeat in VASP isn't wholly independent. "}, "run_times": ["melt and quench of 2 cells with the learned potential PET-MAD, 64 runs (162 atoms): 2,083 to 5,245 s each on 4 vCPUs (AMD EPYC, Intel Xeon).", "r²SCAN relaxation in our DFT code, 128 runs (162 atoms): 116 to 1,040 s each on 16 vCPUs (AMD EPYC, Intel Xeon).", "HSE06 single point in our DFT code, 4 runs (162 atoms): 441 to 1,067 s each on 16 vCPUs (AMD EPYC, Intel Xeon)."]}